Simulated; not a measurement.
{"formula": "Ba3As2P4O16", "space_group": "C2/c", "property": "point defect", "of": {"defect": "interstitial H"}, "method": {"name": "r²SCAN supercell at one k-point, searched from several starting structures in PBEsol, corrected for its size, and set against HSE06's band edges", "program": "VASP 6.6.1, with our DFT code for the band edges and the permittivity, and pydefect 0.10.1 for the correction", "known_error": "Hydrogen's levels were 0.07 eV from measured ones on average in eight semiconductors, though in wide gaps it came out deep where a shallow state is also seen; formation energies were 0.5 eV off for Schottky and Frenkel pairs, nearly all in halides, and a like calculation of neutral oxygen vacancies was 0.8 eV off."}, "notes": ["Charges from +1 to −3 were calculated, in a supercell of 100 atoms whose images lie 11.2 Å apart. There, at one mean-value k-point, away from Γ, VASP relaxed 17 defect structures with PBEsol, and then, with r²SCAN, the best at each charge that the defect held. A relaxation stops, often at its first step in the second functional, once it is predicted to gain under 4 meV more in the first or 8 meV in the second, and that gain is counted. One that runs out of steps may have up to 50 meV left. The size correction (after Kumagai and Oba) uses a static permittivity of 7.0 to 10.0 by axis.", "A charge more negative than −1 would be unusual for this defect, and isn't counted. Its last electrons may be trapped on the host's atoms beside it. Whether a charge more negative than −1 is stable isn't known, since that turns on an energy that this method can't give.", "Only its likeliest places were calculated, so a lower one may have been missed. Only the nearest neighbours are listed, so longer bonds may be left out. HSE06 often makes so wide a gap too narrow, by a few tenths of an eV or, in the widest, by over 2 eV, so levels may lie further from one edge or both than is given, and one just inside the true gap may be missed. The edges' error also passes into the formation energies of charged states, and of those with a shallow or localised carrier.", "The remaining notes are on the crystal's structure and ground state.", "The gap in r²SCAN is typically 20 to 30% too narrow, by our tests."], "caution": "Some of these results are doubtful; see the notes after them.", "structure": {"cell": {"a": 20.761, "b": 8.51, "c": 8.934, "beta": 107.73}, "sites": [["Ba", "4e", 0, 0.0321, 0.25], ["Ba", "8f", 0.2125, 0.0695, 0.7742], ["As", "8f", 0.0946, 0.4818, 0.6779], ["P", "8f", 0.1185, 0.2011, 0.0099], ["P", "8f", 0.1413, 0.3057, 0.4436], ["O", "8f", 0.0657, 0.2972, 0.3834], ["O", "8f", 0.0838, 0.07, 0.072], ["O", "8f", 0.0844, 0.3641, 0.0389], ["O", "8f", 0.1027, 0.1924, 0.8319], ["O", "8f", 0.163, 0.381, 0.6169], ["O", "8f", 0.1647, 0.4337, 0.339], ["O", "8f", 0.1823, 0.1588, 0.4561], ["O", "8f", 0.1945, 0.2054, 0.0928]], "relaxed_in": "r²SCAN", "starting_structure": "a guess, made by putting other elements into another crystal's structure, and relaxing or resizing it with learned potentials"}, "values": {"host_band_gap_eV": 6.17, "stable_charges": [1, -1], "further_charges_may_be_stable": true, "transition_levels": [{"charges": "+1/-1", "above_valence_band_eV": 3.45, "below_conduction_band_eV": 2.71}], "formation_energy_with_fermi_level_at_valence_band_top_eV": {"+1": -1.96, "0": 2.3, "-1": 4.95}, "formation_energy_with_fermi_level_in_mid_gap_eV": 1.13, "growth_for_these_energies": {"favours_the_defect": "most", "chemical_potentials_from_elements_at_0_K_eV": {"H": -0.71}, "in_equilibrium_with": ["H₂ gas at 1000 K and 1 bar"]}}, "ground_state": {"method": "r²SCAN", "program": "our DFT code", "energy_above_hull_meV_per_atom": 0, "magnetic_order": "none"}, "notes_on_the_results": {"notes": ["Aligned by the mean electrostatic potential, HSE06's valence-band top lies 0.79 eV below r²SCAN's, and its conduction-band bottom 0.40 eV above r²SCAN's, whose gap is 4.98 eV with the supercell's settings. Unless it is said below, a deep level stays put while those edges move, so its depth changes by that edge's shift.", "The level (+1/−1) takes more than one electron at once (negative U), and there the charge 0 lies 0.80 eV higher.", "At a charge of +1, it has 1 O at 1.04 Å. At a charge of −1, it has 1 As at 1.52 Å. At a charge of −2, with one unpaired electron and 70% of the atoms' spin on one As, it has 1 As at 1.51 Å. At a charge of −3, it has 1 As at 1.54 Å, and one As atom has moved 1.2 Å towards it.", "The following capture's numbers are only for information, and aren't settled, since the energy of one of its two charges isn't. At a charge of −2 the defect can capture a hole from the valence-band top, which frees 4.64 eV. The atoms then move, by 6.9 amu^½ Å in mass-weighted distance, and give 2.10 eV to phonons, so the emission peaks at 2.53 eV. Of that relaxation, 0.22 eV is the correction for the cell's size, mostly for the ions' polarisation beyond it. The motion and its forces are only those within the cell. By the forces that set off that motion, the phonons' mean energy is 47 meV, and so the Huang–Rhys factor is 45. That makes the band 0.74 eV wide at half its height in the cold, and 0.87 eV at 300 K. The two states' parabolas cross 0.76 eV up, which is the classical barrier to capture without light. Any error in HSE06's gap passes into these energies.", "These numbers aren't settled, and are only for information. With the Fermi level at the valence-band top, the formation energy came out at 9.59 eV at a charge of −2 and 15.03 eV at −3. Counted from the valence-band top, the runs put the level (−1/−2) at 4.63 eV and the level (−2/−3) at 5.44 eV.", "H₂ is taken as no richer than at 1000 K and 1 bar, and all else is at 0 K. Steam and hydrogen's other gaseous compounds are counted only as solids at 0 K, so in a crystal that hydrogen reduces easily the true formation energy is higher. With the Fermi level less than 1.96 eV above the valence-band top, or less than 1.22 eV below the conduction-band bottom, its energy is below zero, so it would form until it had pushed the Fermi level back."]}, "run_times": {"this_property": ["Our DFT code, r²SCAN single point (50 atoms, 15 k-points): 16 s on 16 vCPUs (Intel Xeon).", "Our DFT code, HSE06 single point with band energies (50 atoms, 9 k-points, bands at 3 k-points): 8.6 min on 16 vCPUs (Intel Xeon).", "Our DFT code, r²SCAN single point with band energies (50 atoms, 36 k-points, bands at 4 k-points): 11 s on 16 vCPUs (AMD EPYC).", "Our DFT code, r²SCAN DFPT Γ-point phonons, permittivity and Born charges with their ground state (50 atoms, 15 k-points, further k-points of its own for the field's response): 4.7 min on 16 vCPUs (Intel Xeon).", "pydefect, finite-size charge corrections, 23 runs: 2 to 4 s each on 4 vCPUs (AMD EPYC), summing to 54 s.", "Its runs, timed or not, include those on the perfect crystal, and any on an element, but not those behind its hull of competing phases."]}}